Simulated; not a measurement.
{"formula": "CsMnICl2", "space_group": "R-3m", "property": "orbital make-up of the electronic states", "method": {"name": "r²SCAN+U+rVV10 (U = 1.7 eV on Mn), with Löwdin's projections of the states", "program": "our DFT code", "known_error": "In our tests on eleven compounds of Cr to Ni, VASP's U, which acts on other orbitals than our DFT code's, gave the d states 1 to 9 points more of the valence edge, in one made the lowest empty state another band's, and moved the d states' centre up by up to 0.4 eV and the anion's p down by up to 0.6 in the five where those were compared, while another choice of orbitals often changes a share by 10 to 60% of itself."}, "notes": ["Our DFT code projects the states on free atoms' orbitals, made orthogonal by Löwdin's method, and our own script averages over energy, so counts and shares are approximate.", "A shell's centre is the mean energy of the middle 80% of its filled states, over all its element's atoms, and its marks are the means around their 10% and 90% points. Its count includes its share of the bonds, so a formally empty shell has one too.", "Energies are from the valence-band top, and states are counted down to −12 eV, or −17 for Cs 5p, I 5p and Cl 3p. A shell may have gaps between its marks, so its centre is a mean and needn't be a level. Weight in a distant band can pull a mark far out, and the centre too.", "The U lowers the filled states of the shell that it acts on and raises the empty ones, so these figures depend on its size.", "The shares of the highest filled and the lowest empty state are means over any states that are degenerate with them. Those within 0.3 eV can differ, since a flatter band nearby can outweigh that state.", "The rest of the states lies in shells that aren't named, such as most elements' outer s, or in no orbital, as between the atoms. Most metals' empty p shells aren't projected on, so their neighbours' counts and shares take in part of that weight.", "The empty d shell of Cs isn't projected on, so the other atoms' shares take in part of that weight.", "These states are calculated without spin–orbit coupling, which would split Cs 5p and I 5p.", "The remaining notes are on the crystal's structure and ground state.", "In our tests on five chlorides and bromides, the gap in r²SCAN with a U was up to 1.5 eV too narrow.", "With spin–orbit coupling a gap in r²SCAN+U+rVV10 is usually too narrow, so it needn't be nearer the real one than the gap without.", "r²SCAN+U+rVV10 can choose the wrong magnetic order, or give one to a crystal that really has none."], "caution": "The crystal's structure or ground state is in some doubt; see the notes after the results.", "values": {"filled_shells": {"Cs 5p": {"electrons_per_atom": 6.0, "centre_eV": -7.68, "lower_mark_eV": -7.8, "upper_mark_eV": -7.6}, "Mn 3d": {"electrons_per_atom": 5.2, "centre_eV": -3.61, "lower_mark_eV": -4.6, "upper_mark_eV": -1.4}, "I 5p": {"electrons_per_atom": 5.6, "centre_eV": -1.6, "lower_mark_eV": -3.8, "upper_mark_eV": -0.3}, "Cl 3p": {"electrons_per_atom": 5.7, "centre_eV": -2.92, "lower_mark_eV": -4.5, "upper_mark_eV": -1.6}}, "shares_within_0.3_eV_of_the_valence_band_top_percent": {"I 5p": 89, "Mn 3d": 6, "Cl 3p": 3, "the rest": 2}, "shares_within_0.3_eV_of_the_conduction_band_bottom_percent": {"Mn 3d": 77, "Cl 3p": 3, "I 5p": 1, "the rest": 19}, "shares_of_the_highest_filled_state_percent": {"I 5p": 91, "Mn 3d": 6, "Cl 3p": 2, "the rest": 1}, "shares_of_the_lowest_empty_state_percent": {"Mn 3d": 58, "Cl 3p": 4, "I 5p": 1, "the rest": 38}}, "structure": {"cell": {"a": 7.773, "c": 28.723}, "sites": [["Cs", "3a", 0, 0, 0], ["Cs", "6c", 0, 0, 0.2146], ["Mn", "3b", 0, 0, 0.5], ["Mn", "6c", 0, 0, 0.3939], ["I", "9e", 0.5, 0, 0], ["Cl", "18h", 0.1508, 0.8492, 0.5533]], "relaxed_in": "r²SCAN+U+rVV10 (U = 1.7 eV on Mn)", "starting_structure": "a calculated one, made by putting other elements into a structure from the Materials Project or the Crystallography Open Database and relaxing it with the learned potential PET-OMat"}, "ground_state": {"method": "r²SCAN+U+rVV10", "program": "our DFT code", "energy_above_hull_meV_per_atom": 53, "magnetic_order": "antiferromagnetic"}, "notes_on_the_results": {"notes": ["The highest energy at which Cs 5p holds most of the states is −7.53 eV, and the next band begins 2.35 eV above that.", "The remaining notes are on the crystal's structure and ground state.", "The ground state's band edges weren't searched for again with spin–orbit coupling, so its gap with that may be too wide."]}, "run_times": {"this_property": ["Our DFT code, r²SCAN+U+rVV10 single point with density of states (30 atoms, 4×4×4 k-mesh, 9×9×9 k-mesh for the density of states, spin-polarised): 6.3 min on 16 vCPUs (Intel Xeon)."]}}